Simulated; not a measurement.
{"formula": "Au5Sb", "space_group": "Cmmm", "property": "band gap", "method": {"name": "HSE06, without phonons or spin–orbit coupling, but for the values that name the coupling", "program": "dft", "known_error": "In our tests HSE06 closed several narrow gaps, of up to 0.3 eV, and an optical one of 0.75 eV. A zero can also be false where the real crystal has a lower symmetry."}, "caution": "The crystal's structure or ground state is in some doubt; see the notes after the results.", "structure": {"cell": {"a": 4.321, "b": 12.687, "c": 4.112}, "sites": [["Au", "2a", 0, 0, 0], ["Au", "4i", 0, 0.3282, 0], ["Au", "4j", 0, 0.1686, 0.5], ["Sb", "2c", 0.5, 0, 0.5]], "relaxed_in": "r²SCAN", "starting_structure": "a calculated one from the Alexandria database"}, "values": {"band_gap_eV": 0.0, "band_gap_with_spin_orbit_eV": 0.0}, "ground_state": {"method": "r²SCAN", "program": "dft", "energy_above_hull_meV_per_atom": 102, "band_gap_eV": 0.0, "band_gap_with_spin_orbit_eV": 0.0, "magnetic_order": "none"}, "notes_on_the_results": {"notes": ["When HSE06 is made self-consistent with spin–orbit coupling, there is still no gap.", "The remaining notes are on the crystal's structure and ground state.", "Another structure of this formula, one from Alexandria in space group P-62m, lies 18 meV per atom below the crystal."]}, "run_times": {"this_property": ["HSE06 single point with band energies (6 atoms, 189 k-points, bands at 13 k-points): 20 s on 16 vCPUs (AMD EPYC).", "r²SCAN+SOC single point with band energies (6 atoms, 240 k-points, with a search for the band edges over many further k-points): 16 s on 16 vCPUs (AMD EPYC).", "HSE06+SOC single point with band energies (6 atoms, 189 k-points, bands at 5 k-points): 2.7 min on 16 vCPUs (AMD EPYC).", "Together these used 53 vCPU-minutes."]}}